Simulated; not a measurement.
{"formula": "C24H12B2N4S4", "space_group": "P-1", "property": "spin–orbit splittings at the band edges", "method": {"name": "r²SCAN with spin–orbit coupling", "program": "dft", "known_error": "In our tests on 11 semiconductors with no atom heavier than tellurium, r²SCAN's split-off energies were typically 5% under the measured ones (in Carrier and Wei, arXiv:cond-mat/0403409), while its gaps are usually too narrow, and its spin splittings have had only one test against measurement (Sakano et al., arXiv:1205.3005)."}, "notes": ["The bands, and so the gap, were made self-consistent with spin–orbit coupling, with no atom moved.", "The crystal has an inversion, which with time reversal keeps every level twofold, so no band's spins are split.", "Coordinates of k are in the reciprocal axes of the conventional cell."], "caution": "The crystal's structure or ground state is in some doubt; see the notes after the results.", "structure": {"cell": {"a": 7.808, "b": 8.354, "c": 9.508, "alpha": 70.18, "beta": 72.29, "gamma": 87.41}, "sites": [["C", "2i", 0.021, 0.3597, 0.1622], ["C", "2i", 0.0531, 0.5481, 0.609], ["C", "2i", 0.1052, 0.5937, 0.7185], ["C", "2i", 0.109, 0.9106, 0.2242], ["C", "2i", 0.1322, 0.4505, 0.3865], ["C", "2i", 0.1316, 0.8353, 0.1111], ["C", "2i", 0.1832, 0.4977, 0.4913], ["C", "2i", 0.2519, 0.9202, 0.2811], ["C", "2i", 0.2858, 0.5926, 0.7198], ["C", "2i", 0.2966, 0.7714, 0.0529], ["C", "2i", 0.4173, 0.8548, 0.2231], ["C", "2i", 0.4402, 0.7816, 0.1073], ["H", "2i", -0.0179, 0.962, 0.2683], ["H", "2i", 0.0205, 0.8269, 0.0673], ["H", "2i", 0.2321, 0.4122, 0.2987], ["H", "2i", 0.3235, 0.4964, 0.4868], ["H", "2i", 0.3142, 0.7139, 0.9633], ["H", "2i", 0.4315, 0.2663, 0.9387], ["B", "2i", 0.4619, 0.9739, 0.4372], ["N", "2i", 0.1237, 0.3228, 0.0629], ["N", "2i", 0.4335, 0.5941, 0.7214], ["S", "2i", 0.2391, 0.0131, 0.4229], ["S", "2i", 0.4133, 0.1301, 0.6956]], "relaxed_in": "r²SCAN+rVV10", "starting_structure": "a measured one from the Crystallography Open Database"}, "values": {"r²SCAN_gap_without_the_coupling_eV": 0.71, "r²SCAN_gap_with_the_coupling_eV": 0.71, "valence_top_at": "zone-boundary point k = (0, 0.5, 0.5)", "conduction_bottom_at": "near k = (0.25, 0.25, 0.5)", "valence_spin_splitting_meV": 0, "valence_spin_splitting_coefficient_α_eV_Å": 0, "conduction_spin_splitting_meV": 0, "conduction_spin_splitting_coefficient_α_eV_Å": 0}, "ground_state": {"method": "r²SCAN+rVV10", "program": "dft", "energy_above_hull_meV_per_atom": 362, "magnetic_order": "none"}, "notes_on_the_results": {"notes": ["Without the coupling, neither edge is a threefold level that lies clear of the other bands, so no split-off energy is given.", "The remaining notes are on the crystal's structure and ground state.", "In our tests on crystals of molecules, so narrow a gap in r²SCAN+rVV10 was typically 25 to 40% narrower than HSE06's, which may itself be too narrow."]}, "run_times": {"this_property": ["r²SCAN single point, 2 runs (46 atoms): 7 s (18 k-points) and 15 s (80 k-points) on 16 vCPUs (AMD EPYC).", "r²SCAN single point with band energies, 3 runs (46 atoms, 45 k-points): from 16 s (bands at 30 k-points) to 30 s (bands at 180 k-points) on 16 vCPUs (AMD EPYC), summing to 66 s.", "r²SCAN+SOC single point with band energies (46 atoms, 36 k-points, with a search for the band edges over many further k-points): 33 s on 16 vCPUs (AMD EPYC).", "Together these used 32 vCPU-minutes."]}}